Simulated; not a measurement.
{"formula": "Ca6Ag2N", "space_group": "P2_1/c", "property": "orbital make-up of the electronic states", "method": {"name": "r²SCAN, with Löwdin's projections of the states", "program": "our DFT code", "known_error": "In our tests on 61 crystals, our DFT code and VASP agreed within 0.05 eV on a centre and 1 point on a share nine times in ten, but another choice of orbitals often changes a share by 10 to 60% of itself, and typically moves a centre by 0.1 eV, or by 0.3 for an early metal's d and 0.7 for a metal's p."}, "notes": ["Our DFT code projects the states on free atoms' orbitals, made orthogonal by Löwdin's method, and our own script averages over energy, so counts and shares are approximate.", "A shell's centre is the mean energy of the middle 80% of its filled states, over all its element's atoms, and its marks are the means around their 10% and 90% points. Its count includes its share of the bonds, so a formally empty shell has one too.", "What a shell has below the lowest energy that is counted, as in the 2s bands of N, O and F, is left out, so its count can be short.", "Energies are from the Fermi level, and states are counted down to −12 eV. A shell may have gaps between its marks, so its centre is a mean and needn't be a level. Weight in a distant band can pull a mark far out, and the centre too.", "Densities of states are of both spins, and are converged to about 5%, except beside narrow peaks and in dips. Those at the Fermi level are averaged over about 0.1 eV, so beside a steep edge they take in its tail.", "The empty d shell of Ca is projected on for the shares, and not for the counts.", "The d shell of Ca is wide enough to take in part of the neighbours' states, so its weight at the Fermi level can be too high."], "caution": "Some of these results are doubtful; see the notes after them.", "structure": {"cell": {"a": 6.927, "b": 7.406, "c": 12.001, "beta": 124.29}, "sites": [["Ca", "4e", 0.1386, 0.0223, 0.2343], ["Ca", "4e", 0.2157, 0.7166, 0.048], ["Ca", "4e", 0.336, 0.1735, 0.0461], ["Ag", "4e", 0.2791, 0.0792, 0.7502], ["N", "2a", 0, 0, 0]], "relaxed_in": "r²SCAN", "starting_structure": "a calculated one from the Alexandria database"}, "values": {"filled_shells": {"Ag 4d": {"electrons_per_atom": 9.9, "centre_eV": -5.07, "lower_mark_eV": -5.2, "upper_mark_eV": -5.0}, "N 2p": {"electrons_per_atom": 5.0, "centre_eV": -2.75, "lower_mark_eV": -3.3, "upper_mark_eV": -1.8}}, "states_at_the_fermi_level_per_eV_per_atom": 0.47, "mean_states_per_eV_per_atom_in_ranges_from_the_fermi_level": {"−1.5 to 0 eV": 0.44, "−0.3 to 0 eV": 0.41, "0 to 0.3 eV": 0.64, "0 to 1.5 eV": 0.7}, "shares_at_the_fermi_level_percent": {"Ca 3d": 55, "N 2p": 2, "Ag 4d": 1, "the rest": 42}, "states_at_the_fermi_level_per_eV_per_atom_of_its_element": {"Ca 3d": 0.39, "Ag 4d": 0.018, "N 2p": 0.078}}, "ground_state": {"method": "r²SCAN", "program": "our DFT code", "energy_above_hull_meV_per_atom": 3, "magnetic_order": "none"}, "notes_on_the_results": {"notes": ["Within 1.5 eV of the Fermi level the density of states, per eV and atom and averaged over about 0.1 eV, is highest (0.99) at +1.40 eV. Within 1.5 eV of the Fermi level it is lowest (0.16) at +1.10 eV.", "The rest of the states lies in shells that aren't named, such as most elements' outer s, or in no orbital, as between the atoms. At the Fermi level it is so large that the named shells are a poor description. Most metals' empty p shells aren't projected on, so their neighbours' counts and shares take in part of that weight."]}, "run_times": {"this_property": ["Our DFT code, r²SCAN single point with density of states, 2 runs (18 atoms, 100 k-points, 630-point k-mesh for the density of states): 77 to 82 s each on 16 vCPUs (AMD EPYC).", "Of these, the runs added for the analysis of the shells (methods run: r²SCAN) used 22 vCPU-minutes.", "Of these, the runs added for the analysis of the Fermi level (methods run: r²SCAN) used 21 vCPU-minutes.", "A calculation may also rest on runs that weren't added for it."]}}